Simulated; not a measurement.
{"series": "β-Hydride elimination from X in GeH3X, in the gas", "what_changes": "the ligand X", "about": "These values are gathered from the members' own records, and the series may have further members that aren't given here. A pair of members is compared in the methods that have both. The methods disagree on it if two put it in opposite orders, each by more than any stated margin, and it's otherwise too close to tell if one is within that margin. Signs are counted likewise. A percentage is null where the mean size is within the margin. Agreement between methods doesn't show that they're right.", "quantities": [{"quantity": "the reaction's enthalpy at 298 K, in kJ/mol", "methods_and_checks": ["Single points, in Gaussian bases, on PBE0-D3(BJ) structures, with shared vibrational and spin–orbit terms. CCSD(T) is in a triple-zeta basis, with MP2's correction to quadruple zeta. A member may never have been made. The check that follows covers only the members that are marked as within it. On 16 measured enthalpies of reductive elimination (of H2, CH4, SiH4 or a halogen, mostly from groups 13 and 14), ωB97M-V is off by a mean of 11 kJ/mol (3.7%), and passes the marks that were set beforehand."], "members": [{"member": "GeH3Et (X = Et)", "ωB97M-V": 110.1, "PBE0-D3(BJ)": 124.0, "r²SCAN-D4": 114.7, "ωB97M(2)": 112.3, "CCSD(T)": 107.9}, {"member": "GeH3(nPr) (X = nPr, propyl)", "ωB97M-V": 98.7, "PBE0-D3(BJ)": 110.0, "r²SCAN-D4": 100.4, "ωB97M(2)": 101.4, "CCSD(T)": 98.6}, {"member": "GeH3(iPr) (X = iPr, isopropyl)", "ωB97M-V": 97.5, "PBE0-D3(BJ)": 108.3, "r²SCAN-D4": 99.2, "ωB97M(2)": 100.1, "CCSD(T)": 97.6}, {"member": "GeH3(iBu) (X = iBu, isobutyl)", "ωB97M-V": 89.4, "PBE0-D3(BJ)": 97.9, "r²SCAN-D4": 88.1, "ωB97M(2)": 92.0, "CCSD(T)": 90.4}, {"member": "GeH3(tBu) (X = tBu, tert-butyl)", "ωB97M-V": 89.3, "PBE0-D3(BJ)": 96.9, "r²SCAN-D4": 88.2, "ωB97M(2)": 92.4, "CCSD(T)": 91.1}, {"member": "GeH3(vinyl) (X = vinyl, vinyl)", "ωB97M-V": 158.2, "PBE0-D3(BJ)": 178.0, "r²SCAN-D4": 168.0, "ωB97M(2)": 155.2, "CCSD(T)": 154.0}, {"member": "GeH3(NHMe) (X = NHMe, methylamido)", "ωB97M-V": 99.3, "PBE0-D3(BJ)": 111.2, "r²SCAN-D4": 103.8, "ωB97M(2)": 101.1, "CCSD(T)": 96.4}, {"member": "GeH3(NMe2) (X = NMe2, dimethylamido)", "ωB97M-V": 87.8, "PBE0-D3(BJ)": 97.0, "r²SCAN-D4": 88.8, "ωB97M(2)": 89.8, "CCSD(T)": 86.2}, {"member": "GeH3(NEtMe) (X = NEtMe, ethylmethylamido)", "ωB97M-V": 66.0, "PBE0-D3(BJ)": 72.5, "r²SCAN-D4": 63.4, "ωB97M(2)": 68.6, "CCSD(T)": 67.1}, {"member": "GeH3(NEt2) (X = NEt2, diethylamido)", "ωB97M-V": 63.8, "PBE0-D3(BJ)": 70.0, "r²SCAN-D4": 60.6, "ωB97M(2)": 65.1, "CCSD(T)": 64.3}, {"member": "GeH3(NiPr2) (X = NiPr2, diisopropylamido)", "ωB97M-V": 56.4, "PBE0-D3(BJ)": 60.3, "r²SCAN-D4": 49.5, "ωB97M(2)": 57.4, "CCSD(T)": 57.2}, {"member": "GeH3(OMe) (X = OMe, methoxo)", "note": "In PBE0-D3(BJ), the saddle keeps 1 stray imaginary mode, of up to 58i cm⁻¹, which pushing the atoms that way didn't remove.", "ωB97M-V": 102.2, "PBE0-D3(BJ)": 109.8, "r²SCAN-D4": 107.6, "ωB97M(2)": 102.5, "CCSD(T)": 100.1}, {"member": "GeH3(OEt) (X = OEt, ethoxo)", "ωB97M-V": 78.6, "PBE0-D3(BJ)": 83.3, "r²SCAN-D4": 79.9, "ωB97M(2)": 80.7, "CCSD(T)": 80.5}, {"member": "GeH3(OiPr) (X = OiPr, isopropoxo)", "ωB97M-V": 63.1, "PBE0-D3(BJ)": 65.7, "r²SCAN-D4": 61.6, "ωB97M(2)": 66.0, "CCSD(T)": 67.2}], "agreement": {"margin": 4.0, "all methods": {"on_each_member's_sign": {"agree": 14, "disagree": 0}, "on_each_pair's_order": {"agree": 79, "disagree": 0, "too_close_to_tell": 12}}, "PBE0-D3(BJ) against ωB97M-V": {"on_each_member's_sign": {"agree": 14, "disagree": 0}, "on_each_pair's_order": {"agree": 79, "disagree": 0, "too_close_to_tell": 12}, "mean_difference": 8.89, "mean_absolute_difference_as_percent_of_the_mean_size": 9.9, "mean_absolute_difference_in_changes_between_members_as_percent_of_their_mean_size": 18.1}, "r²SCAN-D4 against ωB97M-V": {"on_each_member's_sign": {"agree": 14, "disagree": 0}, "on_each_pair's_order": {"agree": 80, "disagree": 0, "too_close_to_tell": 11}, "mean_difference": 0.957, "mean_absolute_difference_as_percent_of_the_mean_size": 3.7, "mean_absolute_difference_in_changes_between_members_as_percent_of_their_mean_size": 17.3}, "ωB97M(2) against ωB97M-V": {"on_each_member's_sign": {"agree": 14, "disagree": 0}, "on_each_pair's_order": {"agree": 79, "disagree": 0, "too_close_to_tell": 12}, "mean_difference": 1.73, "mean_absolute_difference_as_percent_of_the_mean_size": 2.4, "mean_absolute_difference_in_changes_between_members_as_percent_of_their_mean_size": 5.4}, "CCSD(T) against ωB97M-V": {"on_each_member's_sign": {"agree": 14, "disagree": 0}, "on_each_pair's_order": {"agree": 79, "disagree": 0, "too_close_to_tell": 12}, "mean_difference": -0.129, "mean_absolute_difference_as_percent_of_the_mean_size": 1.9, "mean_absolute_difference_in_changes_between_members_as_percent_of_their_mean_size": 9.2}}}, {"quantity": "the saddle point's enthalpy over the separate reactants at 298 K, in kJ/mol", "methods_and_checks": ["Single points, in Gaussian bases, on PBE0-D3(BJ) structures, with shared vibrational and spin–orbit terms. CCSD(T) is in a triple-zeta basis, with MP2's correction to quadruple zeta. A member may never have been made. The check that follows covers only the members that are marked as within it. A check on 9 measured activation energies (of β-hydride elimination from alkyls of B, Al and Ga, and of the decay of SiH4, Si2H6 and GeH4) missed its marks, as only 5 gave a saddle in PBE0. With ωB97M-V added for such saddles, 9 of the same cases give one, and ωB97M-V is off by a mean of 10 kJ/mol (6.3%), and most on Si2H6, whose saddle lies under its products. Its changes between like molecules are 83% off, and too few are clear for a verdict."]}]}